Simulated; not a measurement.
{"formula": "Zr4IrZn", "space_group": "I422", "property": "plasma frequency and Fermi velocity", "method": {"name": "r²SCAN", "program": "The DFT code and BoltzTraP2 26.3.1", "known_error": "In our tests on 28 metals, its plasma frequencies missed the measured ones by 13% in the median and were mostly too high, most of all in the magnets Fe and FeSn, at 1.7 and 2.6 times the measured."}, "notes": ["BoltzTraP2 interpolated the bands from 1063 irreducible k-points. The sums over the Fermi surface are at 300 K, without spin–orbit coupling. The plasma frequency is Drude's, unscreened. All electrons are taken to have one mean free path λ, which isn't calculated. Correlations that make electrons heavier are left out."], "values": {"plasma_frequency_eV": 2.56, "rms_fermi_velocity_1e5_m_per_s": 2.33, "resistivity_times_mean_free_path_1e-16_ohm_m2": 19.0, "lowest_plasma_frequency_eV": 2.12, "highest_plasma_frequency_eV": 3.27, "resistivity_times_mean_free_path_along_best_axis_1e-16_ohm_m2": 12.3, "resistivity_times_mean_free_path_along_worst_axis_1e-16_ohm_m2": 26.0}, "structure": {"cell": {"a": 6.682, "c": 5.338}, "sites": [["Zr", "8j", 0.3393, 0.8393, 0.25], ["Ir", "2a", 0, 0, 0], ["Zn", "2b", 0, 0, 0.5]], "relaxed_in": "r²SCAN", "starting_structure": "a calculated one from the Alexandria database"}, "ground_state": {"method": "r²SCAN", "program": "dft", "energy_above_hull_meV_per_atom": 44, "magnetic_order": "none"}, "notes_on_the_results": {"notes": ["The plasma frequency is 2.12 eV in the ab plane and 3.27 along c, with a root mean square of 2.56. On their own k-mesh, these sums have 0.92 states per eV and atom at the Fermi level.", "The resistivity times λ is 26.0 × 10⁻¹⁶ Ω m² in the ab plane and 12.3 along c, with a harmonic mean of 19.0."]}, "run_times": {"this_property": ["r²SCAN single point with band energies, 2 runs (6 atoms, 360 k-points): 14 s (bands at 75 k-points) and 23 s (bands at 163 k-points) on 4 vCPUs (AMD EPYC).", "r²SCAN single point with band energies, 5 runs (6 atoms, 360 k-points): from 12 s (bands at 405 k-points) to 23 s (bands at 1,063 k-points) on 16 vCPUs (AMD EPYC), summing to 75 s.", "BoltzTraP2, band interpolation and Boltzmann transport, 4 runs (6 atoms, 8 bands): from 4 s (75 irreducible k-points) to 10 s (1,063 irreducible k-points) on 4 vCPUs, summing to 23 s.", "Together these used 24 vCPU-minutes."]}}